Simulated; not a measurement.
{"formula": "Zr4Cu3Au", "space_group": "Pmm2", "property": "Bader charges", "method": {"name": "r²SCAN, with Bader's analysis of the density", "program": "our DFT code", "known_error": "In our tests on over 100 crystals, our DFT code's and VASP's mean charges of an element differed by 0.01 e in the median, and by about 0.3 e at most, in perchlorates, where our DFT code's match a calculation with all the electrons."}, "notes": ["Sites are numbered by element in the order of the structure's list, and are given only where an element's atoms differ by 0.05 e or more.", "A Bader charge is not an oxidation state: in a salt it's usually smaller, and in an alloy it also counts how the atoms share the space.", "Our own script averages the atoms' charges, and gives any maximum of the density on a bond between two like atoms of a non-metal or metalloid to those atoms.", "Electrons between the atoms, as in an electride, count as an atom's unless the density has a maximum there.", "The values leave out spin–orbit coupling."], "caution": "The crystal's structure or ground state is in some doubt; see the notes after the results.", "values": {"mean_charges_e": {"Zr": 1.3, "Cu": -1.17, "Au": -1.69}, "charges_of_unlike_sites_e": {"Zr1": 1.38, "Zr2": 1.29, "Zr3": 1.26, "Zr4": 1.28, "Cu1": -1.27, "Cu2": -1.27, "Cu3": -0.98}, "mean_basin_volumes_Å3": {"Zr": 16.3, "Cu": 18.6, "Au": 24.6}}, "structure": {"cell": {"a": 3.302, "b": 4.17, "c": 10.564}, "sites": [["Zr", "1a", 0, 0, 0], ["Zr", "1b", 0, 0.5, 0.3213], ["Zr", "1c", 0.5, 0, 0.5142], ["Zr", "1d", 0.5, 0.5, 0.8042], ["Cu", "1a", 0, 0, 0.7305], ["Cu", "1b", 0, 0.5, 0.59], ["Cu", "1c", 0.5, 0, 0.2439], ["Au", "1d", 0.5, 0.5, 0.0923]], "relaxed_in": "r²SCAN", "starting_structure": "a calculated one from the Alexandria database"}, "ground_state": {"method": "r²SCAN", "program": "our DFT code", "energy_above_hull_meV_per_atom": 53, "magnetic_order": "ferromagnetic", "kind_of_order_is_decided_in_this_method": false}, "notes_on_the_results": {"notes": ["The remaining notes are on the crystal's structure and ground state.", "The magnetic order is undecided, since the lowest states are too close to rank with confidence. DFT often gives a metal weak moments that the real one lacks, so this one's may not be real."]}, "run_times": {"this_property": ["Our DFT code, r²SCAN single point with Bader charges (8 atoms, 594 k-points, spin-polarised): 1.8 min on 16 vCPUs (AMD EPYC)."]}}